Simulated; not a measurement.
{"formula": "C14H14ClN", "space_group": "P-1", "property": "band gap", "method": {"name": "HSE06, without phonons or spin–orbit coupling, but for the values that name the coupling", "program": "dft", "known_error": ""}, "notes": ["HSE06's band edges were sought on its k-mesh, at points where the ground state's bands lie at or near their edges, and where its own levels pointed to a narrower gap. So a place that symmetry doesn't fix is usually taken from those bands, and is only rough.", "Coordinates of k are in the reciprocal axes of the conventional cell."], "structure": {"cell": {"a": 7.926, "b": 8.458, "c": 8.857, "alpha": 93.09, "beta": 94.78, "gamma": 113.97}, "sites": [["C", "2i", -0.0105, 0.1654, 0.1551], ["C", "2i", 0.0304, 0.1572, 0.3073], ["C", "2i", 0.1332, 0.2346, 0.0622], ["C", "2i", 0.2087, 0.7979, 0.3549], ["C", "2i", 0.2168, 0.2173, 0.3728], ["C", "2i", 0.2296, 0.6406, 0.4195], ["C", "2i", 0.2761, 0.8346, 0.1991], ["C", "2i", 0.316, 0.2914, 0.1222], ["C", "2i", 0.3622, 0.2828, 0.278], ["C", "2i", 0.4196, 0.681, 0.4974], ["C", "2i", 0.4226, 0.2589, 0.5861], ["C", "2i", 0.4469, 0.2477, 0.7546], ["C", "2i", 0.4548, 0.6674, 0.6501], ["C", "2i", 0.4842, 0.8892, 0.1968], ["H", "2i", 0.0772, 0.8972, 0.6188], ["H", "2i", 0.0618, 0.7747, 0.3477], ["H", "2i", 0.1539, 0.8808, 0.894], ["H", "2i", 0.0992, 0.2414, 0.9423], ["H", "2i", 0.1295, 0.59, 0.5008], ["H", "2i", 0.193, 0.5367, 0.327], ["H", "2i", 0.2013, 0.7174, 0.1195], ["H", "2i", 0.2386, 0.9364, 0.1561], ["H", "2i", 0.2831, 0.9135, 0.4356], ["H", "2i", 0.3109, 0.2187, 0.7925], ["H", "2i", 0.4263, 0.3426, 0.0504], ["H", "2i", 0.4379, -0.0117, 0.7314], ["H", "2i", 0.4562, 0.6251, 0.1891], ["H", "2i", 0.482, 0.0853, 0.9193], ["N", "2i", 0.25, 0.2102, 0.5243], ["Cl", "2i", 0.2737, 0.5907, 0.7631]], "relaxed_in": "r²SCAN+rVV10", "starting_structure": "a measured one from the Crystallography Open Database"}, "values": {"band_gap_eV": 3.81, "gap_type": "indirect", "valence_top_at": "near k = (−0.47, 0.23, 0.27)", "conduction_bottom_at": "zone-boundary point k = (0, 0.5, 0)", "least_direct_gap_eV": 3.93, "least_direct_gap_at": "zone-boundary point k = (−0.5, 0.5, 0.5)", "band_gap_with_spin_orbit_eV": 3.81}, "ground_state": {"method": "r²SCAN+rVV10", "program": "dft", "energy_above_hull_meV_per_atom": 176, "band_gap_eV": 3.12, "magnetic_order": "none"}, "notes_on_the_results": {"notes": ["Spin–orbit coupling doesn't change the gap in r²SCAN on this structure, and so is taken not to change HSE06's.", "The remaining notes are on the crystal's structure and ground state.", "Its volume ends 9% smaller than in the measured structure from which it began. The calculation leaves out thermal and zero-point expansion."]}, "run_times": {"this_property": ["HSE06 single point with band energies (60 atoms, 12 k-points, bands at 7 k-points): 33 s on 16 vCPUs (Intel Xeon).", "r²SCAN single point, 2 runs (60 atoms): 6 s (3×3×3 k-mesh) and 18 s (96 k-points) on 16 vCPUs (AMD EPYC).", "r²SCAN single point with band energies, 3 runs (60 atoms, 3×3×3 k-mesh): from 9 s (bands at 15 k-points) to 35 s (bands at 107 k-points) on 16 vCPUs, summing to 61 s.", "r²SCAN+SOC single point with band energies (60 atoms, 3×3×3 k-mesh, with a search for the band edges over many further k-points): 24 s on 16 vCPUs (AMD EPYC).", "Together these used 38 vCPU-minutes.", "Of these, the runs added for a study of the band edges with spin–orbit coupling (methods run: r²SCAN, r²SCAN+SOC) used 29 vCPU-minutes.", "A calculation may also rest on runs that weren't added for it."]}}